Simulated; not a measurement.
{"formula": "Cs4PuO5", "space_group": "I4", "property": "relaxed structure and formation energy", "method": {"name": "r²SCAN+U (U = 1 eV on Pu)", "program": "dft", "known_error": "On 18 oxides and halides of Np and Pu in our tests, each left out of the fit of its elements' energies, it missed measured formation enthalpies by 0.04 eV per atom on average, but, partly against estimated enthalpies, it put some halides 0.05 to 0.27 too low."}, "notes": ["A learned potential took the relaxation's first steps, and DFT finished it. No distortion of lower symmetry was looked for, except any that an order of spins or orbitals brings, so the crystal may be unstable against one.", "The values with spin–orbit coupling rest on a further run, with no atom moved and the spins started along c. All the others leave it out.", "The hull is built from a list of measured and predicted phases of these elements, in the same method. Most of those were relaxed by a learned potential and then loosely by DFT, which in a few left the potential's cell as it was.", "The energies of the metals with a U, and of O₂, F₂ and Cl₂, each have a shift that is fitted to measured formation enthalpies.", "The density takes Pu's mass number as 244.", "A label such as O1 counts that element's sites, in the structure's order.", "The formation energy is relative to bcc Cs, Pu's fitted energy and O₂'s fitted energy.", "Our list of phases has no other structure of this formula, so none was compared.", "The moments on plutonium are the spins alone, without the orbital moment, which opposes the spin and is usually as large or larger. The real moments on plutonium, and their order, may be quite different, or they may vanish.", "Plutonium has no stable isotope, so this crystal is radioactive.", "Its gap is called direct or indirect in the zone of the magnetic cell, which is twice as large as the crystal's primitive cell and folds its bands.", "The formation energy isn't corrected for spin–orbit coupling.", "In our tests on NpO₂ and PuO₂, the gap in r²SCAN+U was 0.9 to 1.4 eV too narrow (against the measured gaps in McCleskey et al., J. Appl. Phys. 113, 013515, 2013).", "r²SCAN+U can choose the wrong magnetic order, or give one to a crystal that really has none."], "caution": "Some of these results are doubtful; see the notes after them.", "structure": {"cell": {"a": 8.95, "c": 6.069}, "sites": [["Cs", "8c", 0.0945, 0.2976, 0], ["Pu", "2a", 0, 0, 0.474], ["O", "2a", 0, 0, 0.1329], ["O", "8c", 0.0735, 0.21, 0.5012]], "relaxed_in": "r²SCAN+U (U = 1 eV on Pu)", "before_relaxation": {"source": "a calculated one from the Alexandria database", "space_group": "I4", "cell": {"a": 9.081, "c": 6.202}, "sites": [["Cs", "8c", 0.1013, 0.2945, 0], ["Pu", "2a", 0, 0, 0.4723], ["O", "2a", 0, 0, 0.1395], ["O", "8c", 0.0705, 0.2098, 0.5006]]}}, "values": {"formation_energy_eV_per_atom": -2.113, "energy_above_hull_meV_per_atom": 11, "band_gap_eV": 1.77, "gap_is_direct": true, "least_direct_gap_eV": 1.77, "density_g_per_cm3": 5.85, "volume_Å3_per_atom": 24.31, "magnetic_order": "antiferromagnetic", "kind_of_order_is_decided_in_this_method": true, "net_moment_μB_per_formula_unit": 0.0, "band_gap_with_spin_orbit_eV": 1.77, "dimensions_of_bonding": 3, "is_polar": true, "nearest_neighbours_Å": {"Pu–O": 2.0, "Cs–O": 2.91}, "neighbours": {"Cs": "6 O (5 at 2.91 to 3.15 and 1 at 3.63 Å)", "Pu": "5 O (4 at 2.00 and 1 at 2.07 Å) [PuO₅ square pyramid]", "O1": "1 Pu at 2.07 Å and 4 Cs at 2.91 Å", "O2": "1 Pu at 2.00 Å and 5 Cs (4 at 2.97 to 3.15 and 1 at 3.63 Å)"}, "shortest_distances_of_other_pairs_Å": {"Cs–Cs": 3.95}, "lowest_mixture_of_other_formulas": [{"formula": "Cs5PuO6", "space_group": "C2/m", "share_of_atoms": 0.8, "formation_energy_eV_per_atom": -2.038, "structure_is_from": "Alexandria"}, {"formula": "Cs2PuO3", "space_group": "Cmc2_1", "share_of_atoms": 0.2, "formation_energy_eV_per_atom": -2.47, "structure_is_by_analogy": true}], "energy_above_that_mixture_meV_per_atom": 11}, "notes_on_the_results": {"notes": ["The relaxed crystal is itself among the listed phases, one from Alexandria.", "Occupations of the f shells' natural orbitals, out of 1 for each spin, with U = 1 eV on Pu: Pu, majority 0.99, 0.96, 0.51 × 2, 0.25, 0.18 × 2 and minority 0.33 × 2, 0.17, 0.15 × 2, 0.11, 0.00. These 5f orbitals are found without spin–orbit coupling, which would mix them, so the real states are combinations of them.", "The electrons with a U may settle in several states, and this is the lowest that a search found in this cell."]}, "run_times": {"relaxation_and_ground_state": ["The learned potential PET-OMat, first guess at the structure, which DFT may not use (10 atoms): 8 s on 4 vCPUs (Intel Xeon).", "r²SCAN+U single point, 7 runs: from 9 s (10 atoms, 32 k-points, light settings) to 99 s (10 atoms, 192 k-points, spin-polarised) on 4 vCPUs (Intel Xeon), summing to 5.5 min.", "r²SCAN+U single point, 6 runs (spin-polarised): from 13 s (20 atoms, 18 k-points, light settings) to 57 s (20 atoms, 108 k-points) on 16 vCPUs (AMD EPYC), summing to 2.4 min.", "r²SCAN+U search for the lowest filling of the orbitals, 2 runs (spin-polarised, light settings): 37 s (20 atoms, 6 k-points) and 57 s (10 atoms, 3×3×3 k-mesh) on 4 vCPUs (Intel Xeon).", "r²SCAN+U relaxation (10 atoms, 45 k-points, spin-polarised, 6 steps): 29 s on 16 vCPUs (AMD EPYC).", "r²SCAN+U single point with band energies, 3 runs (20 atoms, spin-polarised): from 20 s (18 k-points, bands at 14 k-points) to 2.1 min (108 k-points, bands at 91 k-points) on 16 vCPUs (AMD EPYC), summing to 3.8 min.", "r²SCAN+U+SOC single point with band energies (20 atoms, 18 k-points, bands at 14 k-points): 1.9 min on 16 vCPUs (AMD EPYC).", "Together these used 2.7 vCPU-hours."]}}